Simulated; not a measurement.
{"formula": "V4CrRh", "space_group": "Cmmm", "property": "relaxed structure and formation energy", "method": {"name": "r²SCAN", "program": "dft", "known_error": "On magnetic metals in our tests, it missed measured formation enthalpies by 0.08 eV per atom and volumes by 2% on average. Its competing phases and elements may have used any of our builds. Put on one zero, their energies agreed within 0.13 meV per atom in nine of ten, but about one magnetic run in fifty ended in another state."}, "notes": ["A learned potential took the relaxation's first steps, and DFT finished it. No distortion of lower symmetry was looked for, except any that an order of spins or orbitals brings, so the crystal may be unstable against one.", "The hull is built from a list of measured and predicted phases of these elements, in the same method. Most of those were relaxed by a learned potential and then loosely by DFT, which in a few left the potential's cell as it was.", "In our tests the cohesive energies of 22 transition metals missed by 0.4 eV per atom on average, and a compound carries its elements' errors in proportion.", "The states at the Fermi level are averaged over about 0.1 eV.", "A label such as V1 counts that element's sites, in the structure's order.", "The formation energy is relative to bcc V, antiferromagnetic bcc Cr and fcc Rh.", "Our list of phases has no other structure of this formula, so none was compared.", "r²SCAN puts the magnetic metals Cr, Fe and Co too low in energy beside many of their compounds, so one that has been made can seem unstable, most of all where that element is among its competing phases. In our tests, the formation energies of CoSb, Co₂P, Zr₂Co, HfCo₂, FeGe, FeSi and Cr₃Si lay about 0.1 to 0.2 eV per atom above measured ones, but those of Pt's alloys with Cr or Fe (CrPt₃, FePt, FePt₃ and Fe₃Pt) lay about as far below."], "caution": "Some of these results are doubtful; see the notes after them.", "structure": {"cell": {"a": 4.166, "b": 8.96, "c": 4.171}, "sites": [["V", "4i", 0, 0.3318, 0], ["V", "4j", 0, 0.1662, 0.5], ["Cr", "2a", 0, 0, 0], ["Rh", "2c", 0.5, 0, 0.5]], "relaxed_in": "r²SCAN", "before_relaxation": {"source": "a calculated one from the Alexandria database", "space_group": "Cmmm", "cell": {"a": 4.198, "b": 8.982, "c": 4.186}, "sites": [["V", "4i", 0, 0.3313, 0], ["V", "4j", 0, 0.1668, 0.5], ["Cr", "2a", 0, 0, 0], ["Rh", "2c", 0.5, 0, 0.5]]}}, "values": {"formation_energy_eV_per_atom": -0.206, "energy_above_hull_meV_per_atom": 48, "cohesive_energy_eV_per_atom": 4.81, "band_gap_eV": 0.0, "states_at_fermi_level_per_eV_per_atom": 0.57, "unenhanced_sommerfeld_coefficient_mJ_per_K2_per_mol_of_atoms": 1.35, "density_g_per_cm3": 7.65, "volume_Å3_per_atom": 12.97, "magnetic_order": "antiferromagnetic", "kind_of_order_is_decided_in_this_method": false, "net_moment_μB_per_formula_unit": 0.0, "dimensions_of_bonding": 3, "is_polar": false, "nearest_neighbours_Å": {"V–V": 2.55, "V–Cr": 2.56, "V–Rh": 2.56}, "neighbours": {"V1": "9 V (4 at 2.55 to 2.56 and 5 at 2.95 to 3.02 Å), 3 Cr (2 at 2.57 and 1 at 2.97 Å) and 2 Rh at 2.57 Å", "V2": "9 V (4 at 2.56 to 2.57 and 5 at 2.95 to 2.98 Å), 3 Rh (2 at 2.56 and 1 at 2.99 Å) and 2 Cr at 2.56 Å", "Cr": "10 V (4 at 2.56, 4 at 2.57 and 2 at 2.97 Å) and 4 Rh at 2.95 Å", "Rh": "10 V (4 at 2.56, 4 at 2.57 and 2 at 2.99 Å) and 4 Cr at 2.95 Å"}, "lowest_mixture_of_other_formulas": [{"formula": "V3Rh", "space_group": "Pm-3n", "share_of_atoms": 0.5, "formation_energy_eV_per_atom": -0.365, "structure_is_from": "the Materials Project"}, {"formula": "V7Rh", "space_group": "I4/mmm", "share_of_atoms": 0.333, "formation_energy_eV_per_atom": -0.214, "structure_is_from": "Alexandria"}, {"formula": "Cr", "share_of_atoms": 0.167}], "energy_above_that_mixture_meV_per_atom": 48}, "notes_on_the_results": {"notes": ["The magnetic order is undecided, since the lowest states are too close to rank with confidence. DFT often gives a metal weak moments that the real one lacks, so this one's may not be real."]}, "run_times": {"relaxation_and_ground_state": ["The learned potential PET-OMat, first guess at the structure, which DFT may not use (6 atoms): 8 s on 4 vCPUs (Intel Xeon).", "r²SCAN single point, 27 runs: from 7 s (6 atoms, 400 k-points, light settings) to 82 s (12 atoms, 240 k-points, spin-polarised, light settings) on 4 vCPUs (Intel Xeon), summing to 13 min.", "r²SCAN single point, 15 runs (12 atoms, spin-polarised): from 11 s (288 k-points, light settings) to 47 s (240 k-points, light settings) on 16 vCPUs, summing to 6.1 min.", "r²SCAN relaxation (6 atoms, 504 k-points, 6 steps): 24 s on 4 vCPUs (Intel Xeon).", "r²SCAN relaxation, 5 runs: from 13 s (6 atoms, 1,152 k-points, 5 steps) to 67 s (12 atoms, 576 k-points, spin-polarised, 6 steps) on 16 vCPUs (Intel Xeon), summing to 2.7 min.", "r²SCAN single point (6 atoms, 420 k-points, spin-polarised, light settings): 1.7 min on 4 vCPUs (Intel Xeon).", "r²SCAN single point with band energies (12 atoms, 576 k-points, bands at 246 k-points, spin-polarised): 46 s on 16 vCPUs (Intel Xeon).", "Together these used 3.6 vCPU-hours."]}}